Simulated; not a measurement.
{"formula": "RbCrCl3", "space_group": "C2/c", "property": "magnetocrystalline anisotropy and orbital moments", "method": {"name": "r²SCAN with spin–orbit coupling, in the projected form, by second variation, without the spins' canting", "program": "dft", "known_error": "Our tests hardly cover such a crystal, and so don't give its error. r²SCAN has no unique form for spins that can tilt. On 60 random magnets with small cells, in the DFT code but with older PAW data and coarser k-meshes, the spin–orbit part in its multicollinear form, which we trust less, differed from the projected form's by a median of 21%, and had the other sign for 6."}, "notes": ["These values belong to the calculated collinear order, which may well not be the real one, and another order would have others.", "In the calculated order, spins are opposed in all of the Cr1–Cr2 pairs at 3.11 Å. An element's sites are numbered as they come in the structure. The real crystal's pattern can be another.", "The anisotropy is for 0 K, and includes the dipolar energy. We haven't tested the orbital moments against measurements.", "The remaining notes are on the crystal's structure and ground state.", "In our tests on five chlorides and bromides, the gap in r²SCAN with a U was up to 1.5 eV too narrow.", "r²SCAN+U+rVV10 can choose the wrong magnetic order, or give one to a crystal that really has none."], "caution": "Some of these results are doubtful; see the notes after them.", "structure": {"cell": {"a": 12.09, "b": 6.942, "c": 12.392, "beta": 93.18}, "sites": [["Rb", "8f", 0.166, 0.4816, 0.3712], ["Cr", "4a", 0, 0, 0], ["Cr", "4e", 0, 0.9653, 0.25], ["Cl", "8f", 0.0789, 0.2136, 0.1399], ["Cl", "8f", 0.0841, 0.2738, 0.6427], ["Cl", "8f", 0.1674, 0.0144, 0.9073]], "relaxed_in": "r²SCAN+U+rVV10 (U = 1 eV on Cr)", "starting_structure": "a calculated one from the Materials Project"}, "values": {"anisotropy_constant_MJ_per_m3": 0.13, "anisotropy_energy_meV_per_magnetic_atom": 0.1, "easy_axis": "[1 0 0.73]", "hard_axis": "[3 0 −4]", "direction_is_clear_of_the_known_error": null, "orbital_moments_μB": {"spins along [1 0 0.73]": {"Cr2": -0.026, "Cr1": -0.015}, "spins along b": {"Cr2": -0.007, "Cr1": -0.02}}}, "ground_state": {"method": "r²SCAN+U+rVV10", "program": "dft", "energy_above_hull_meV_per_atom": 0, "magnetic_order": "ferrimagnetic", "kind_of_order_is_decided_in_this_method": false}, "notes_on_the_results": {"notes": ["These values may be far off, even in sign, since it is an insulator whose Cr has 4 of one spin's d orbitals, and none of the other's, over 80% full.", "Spin–orbit coupling is added to the collinear state by second variation. In r²SCAN the spin moments within atomic spheres are Cr2 3.39, Cr1 −3.39, Cl3 0.03 μB. This calculation leaves out the U, so its moments and gap differ from the ground state's. Without spin–orbit coupling, and on a rough k-mesh, the gap is about 1.1 eV.", "The easiest direction comes out as [1 0 0.73]. Spins along b cost 0.103 meV per magnetic atom more, and along [3 0 −4], the hardest, 0.289. The barrier between the first two is K = 0.127 MJ/m³. In our tests on insulators semilocal functionals have missed by as much as this K, so which direction is easiest is in some doubt.", "In meV per magnetic atom, the energy along b less that along [1 0 0.73] is made of +0.124 from spin–orbit coupling in second variation and −0.021 from the dipolar fields between the atoms (without a sample's shape). Half the change in each element's spin–orbit energy is Rb +0.000, Cr +0.137, Cl −0.012. That splits what two elements cause together equally between them, and would add up to the first part if second order were exact.", "Orbital moments are means over a site's atoms, projected on orthogonalised (Löwdin) atomic orbitals, in second variation, and positive where parallel to the atom's spin.", "The dipolar part is summed over the spin density of the run without spin–orbit coupling. It leaves out each atom's field on itself, taking an atom to be all the points that lie nearest to it. With touching spheres as the atoms, it would be −0.019 meV per magnetic atom, in place of −0.021.", "In its projected form, r²SCAN sees the spin density only along the direction that is being tested, so a tilt of the spins away from that direction has no exchange field. Symmetry lets the spins cant when they lie along some of these directions. The projected form leaves out the energy of that canting, which can exceed the whole anisotropy, and reverse its sign. Second variation in the multicollinear form, which includes canting but can also give an ion a false anisotropy, above all one of spin ½, would make the whole energy along b less that along [1 0 0.73] +0.096 meV per magnetic atom, in place of +0.103.", "The finest k-mesh has 192 points, with a smearing of 0.05 eV. The directions are compared by their free energies at that smearing. The PAW data and the cutoff, of 528 eV, are the defaults of the DFT code.", "The remaining notes are on the crystal's structure and ground state.", "The crystal's relaxation began in space group C2 with 20 atoms in the primitive cell, and ended within 0.03 Å of the higher symmetry of space group C2/c.", "Its opposed Cr moments are equal, as in an antiferromagnet, and it counts as ferrimagnetic only because no symmetry relates their sites."]}, "run_times": {"this_property": ["r²SCAN single point (20 atoms, 24 k-points, spin-polarised): 30 s on 8 vCPUs (Intel Xeon).", "NumPy and SciPy, dipolar sum over the spin density: 20 s on 8 vCPUs (Intel Xeon).", "r²SCAN single point with force-theorem magnetic anisotropy, continued from the converged state, 3 runs (20 atoms, 24 k-points, spin-polarised): from 74 s to 6.0 min (192-point k-mesh for the non-self-consistent bands) on 8 vCPUs (Intel Xeon), summing to 13 min.", "Together these used 1.8 vCPU-hours."]}}